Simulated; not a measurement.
{"formula": "Ra2CdMoO6", "space_group": "Fm-3m", "property": "relaxed structure and formation energy", "method": {"name": "r²SCAN", "program": "dft", "known_error": "On oxides and halides in our tests, it missed measured formation enthalpies by 0.07 eV per atom and volumes by 1% on average."}, "notes": ["A learned potential took the relaxation's first steps, and DFT finished it. No distortion of lower symmetry was looked for, except any that an order of spins or orbitals brings, so the crystal may be unstable against one.", "The values with spin–orbit coupling rest on a further run, with no atom moved. All the others leave it out.", "The hull is built from a list of measured and predicted phases of these elements, in the same method. Most of those were relaxed by a learned potential and then loosely by DFT, which in a few left the potential's cell as it was.", "In our tests the cohesive energies of 22 transition metals missed by 0.4 eV per atom on average, and a compound carries its elements' errors in proportion.", "The formation energy is relative to bcc Ra, hcp Cd, bcc Mo and O₂ molecules.", "Our list of phases has no other structure of this formula, so none was compared.", "Nearly all the compounds of Ra from which the hull is built are copies of like elements' compounds, so a missing competing phase is likelier than usual.", "Radium has no stable isotope, so this crystal is radioactive.", "The gap in r²SCAN is typically 20 to 30% too narrow, by our tests."], "structure": {"cell": {"a": 8.444}, "sites": [["Ra", "8c", 0.25, 0.25, 0.25], ["Cd", "4a", 0, 0, 0], ["Mo", "4b", 0.5, 0.5, 0.5], ["O", "24e", 0.272, 0, 0]], "relaxed_in": "r²SCAN", "before_relaxation": {"source": "a guess, made by putting other elements into another crystal's structure, with its cell estimated from like compounds, by learned potentials and a fit to DFT's volumes", "space_group": "Fm-3m", "cell": {"a": 8.514}, "sites": [["Ra", "8c", 0.25, 0.25, 0.25], ["Cd", "4a", 0, 0, 0], ["Mo", "4b", 0.5, 0.5, 0.5], ["O", "24e", 0.2721, 0, 0]]}}, "values": {"formation_energy_eV_per_atom": -2.466, "energy_above_hull_meV_per_atom": 0, "cohesive_energy_eV_per_atom": 5.13, "band_gap_eV": 2.72, "gap_is_direct": false, "least_direct_gap_eV": 2.86, "density_g_per_cm3": 8.35, "volume_Å3_per_atom": 15.05, "magnetic_order": "none", "formation_energy_with_spin_orbit_eV_per_atom": -2.464, "band_gap_with_spin_orbit_eV": 2.69, "least_direct_gap_with_spin_orbit_eV": 2.86, "dimensions_of_bonding": 3, "is_polar": false, "nearest_neighbours_Å": {"Mo–O": 1.93, "Cd–O": 2.3, "Ra–O": 2.99}, "neighbours": {"Ra": "12 O at 2.99 Å [RaO₁₂ cuboctahedron]", "Cd": "6 O at 2.30 Å [CdO₆ octahedron]", "Mo": "6 O at 1.93 Å [MoO₆ octahedron]", "O": "1 Mo at 1.93 Å, 1 Cd at 2.30 Å (Mo–O–Cd 180°) and 4 Ra at 2.99 Å"}, "shortest_distances_of_other_pairs_Å": {"Ra–Cd": 3.66, "Ra–Mo": 3.66}, "lowest_mixture_of_other_formulas": [{"formula": "Ra3Mo2O9", "space_group": "R-3c", "share_of_atoms": 0.7, "formation_energy_eV_per_atom": -2.732, "structure_is_by_analogy": true}, {"formula": "RaCdO2", "space_group": "Pnma", "share_of_atoms": 0.2, "formation_energy_eV_per_atom": -1.938, "structure_is_by_analogy": true}, {"formula": "CdO", "space_group": "Fm-3m", "share_of_atoms": 0.1, "formation_energy_eV_per_atom": -1.257, "structure_is_from": "the Materials Project"}], "energy_above_that_mixture_meV_per_atom": -41}, "notes_on_the_results": {"notes": ["Through its 12 O, Ra shares faces with 6 Ra, 4 Cd and 4 Mo, and corners with 12 Ra. Through its 6 O, Cd shares faces with 8 Ra, and corners with 6 Mo. Through its 6 O, Mo shares faces with 8 Ra, and corners with 6 Cd.", "The relaxed crystal is itself among the listed phases, one built by analogy with a form of Ba₂CdMoO₆.", "No moments survive from a start with parallel spins.", "The band gap is indirect, from a point near k = (0.45, 0.45, 0.04) to X. The least direct gap lies at X. Here k is in the reciprocal axes of the conventional cell."]}, "run_times": {"relaxation_and_ground_state": ["The learned potential PET-MAD, first guess at the structure, which DFT may not use (10 atoms): 16 s on 4 vCPUs (Intel Xeon).", "r²SCAN single point, 3 runs (10 atoms): from 3 s (4×4×4 k-mesh) to 18 s (4×4×4 k-mesh, spin-polarised) on 4 vCPUs, summing to 26 s.", "r²SCAN relaxation (10 atoms, 4×4×4 k-mesh, 5 steps): 10 s on 4 vCPUs (AMD EPYC).", "r²SCAN single point with band energies, 3 runs (10 atoms, 4×4×4 k-mesh): from 3 s (bands at 17 k-points) to 11 s (bands at 34 k-points) on 4 vCPUs, summing to 19 s.", "r²SCAN+SOC single point with band energies (10 atoms, 4×4×4 k-mesh, bands at 8 k-points): 23 s on 4 vCPUs (AMD EPYC).", "Together these used 6.3 vCPU-minutes."]}}